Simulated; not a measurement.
{"formula": "Cu3CrTe2S2", "space_group": "Cmm2", "property": "plasma frequency and Fermi velocity", "method": {"name": "r²SCAN", "program": "The DFT code and BoltzTraP2 26.3.1", "known_error": "In our tests on 28 metals, its plasma frequencies missed the measured ones by 13% in the median and were mostly too high, most of all in the magnets Fe and FeSn, at 1.7 and 2.6 times the measured."}, "notes": ["BoltzTraP2 interpolated the bands from 442 irreducible k-points. The sums over the Fermi surface are at 300 K, without spin–orbit coupling, averaged over magnetic domains. The plasma frequency is Drude's, unscreened. All electrons are taken to have one mean free path λ, which isn't calculated. Correlations that make electrons heavier are left out.", "These are the figures of the magnetic order that is given, and can change much with that order.", "The remaining notes are on the crystal's structure and ground state.", "Without a U, r²SCAN can turn an insulating sulfide or selenide with moments into a metal, as r²SCAN did GaV₄S₈ in our tests, though most such metals had no gap in HSE06 either.", "r²SCAN can give a metal moments that are too large, or that the real one lacks, and can choose the wrong order."], "caution": "The crystal's structure or ground state is in some doubt; see the notes after the results.", "values": {"plasma_frequency_eV": 1.56, "rms_fermi_velocity_1e5_m_per_s": 2.85, "resistivity_times_mean_free_path_1e-16_ohm_m2": 58.8, "lowest_plasma_frequency_eV": 1.36, "highest_plasma_frequency_eV": 1.81, "resistivity_times_mean_free_path_along_best_axis_1e-16_ohm_m2": 41.4, "resistivity_times_mean_free_path_along_worst_axis_1e-16_ohm_m2": 76.5}, "structure": {"cell": {"a": 7.803, "b": 8.114, "c": 5.682}, "sites": [["Cu", "2a", 0, 0, 0], ["Cu", "4c", 0.25, 0.25, 0.4558], ["Cr", "2a", 0, 0, 0.4787], ["Te", "4d", 0.2663, 0, 0.738], ["S", "4e", 0, 0.2206, 0.2518]], "relaxed_in": "r²SCAN", "starting_structure": "a calculated one, made by putting other elements into a structure from the Materials Project or the Crystallography Open Database and relaxing it with the learned potential PET-OMat"}, "ground_state": {"method": "r²SCAN", "program": "dft", "energy_above_hull_meV_per_atom": 116, "magnetic_order": "antiferromagnetic"}, "notes_on_the_results": {"notes": ["The plasma frequency is 1.81 eV along c, 1.49 along b and 1.36 along a, with a root mean square of 1.56. On their own k-mesh, these sums have 0.26 states per eV and atom at the Fermi level.", "The resistivity times λ is 41.4 × 10⁻¹⁶ Ω m² along c, 72.2 along b and 76.5 along a, with a harmonic mean of 58.8.", "The remaining notes are on the crystal's structure and ground state.", "In its magnetic order, a distortion strains the crystal by up to 0.8%, which is averaged out in the structure that is given."]}, "run_times": {"this_property": ["r²SCAN single point with band energies, 6 runs (16 atoms, 300 k-points, spin-polarised): from 83 s (bands at 65 k-points) to 3.4 min (bands at 320 k-points) on 16 vCPUs (AMD EPYC), summing to 14 min.", "BoltzTraP2, band interpolation and Boltzmann transport, 3 runs (16 atoms, 12 bands): from 3 s (65 irreducible k-points) to 3 s (442 irreducible k-points) on 4 vCPUs (Intel Xeon), summing to 9 s.", "Together these used 3.7 vCPU-hours."]}}